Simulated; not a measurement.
{"formula": "TiPo", "space_group": "P6_3/mmc", "property": "orbital make-up of the electronic states", "method": {"name": "r²SCAN, with Löwdin's projections of the states", "program": "our DFT code", "known_error": "In our tests on 61 crystals, our DFT code and VASP agreed within 0.05 eV on a centre and 1 point on a share nine times in ten, but another choice of orbitals often changes a share by 10 to 60% of itself, and typically moves a centre by 0.1 eV, or by 0.3 for an early metal's d and 0.7 for a metal's p."}, "notes": ["Our DFT code projects the states on free atoms' orbitals, made orthogonal by Löwdin's method, and our own script averages over energy, so counts and shares are approximate.", "A shell's centre is the mean energy of the middle 80% of its filled states, over all its element's atoms, and its marks are the means around their 10% and 90% points. Its count includes its share of the bonds, so a formally empty shell has one too.", "Energies are from the Fermi level, and states are counted down to −17 eV. A shell may have gaps between its marks, so its centre is a mean and needn't be a level. Weight in a distant band can pull a mark far out, and the centre too.", "Densities of states are of both spins, and are converged to about 5%, except beside narrow peaks and in dips. Those at the Fermi level are averaged over about 0.1 eV, so beside a steep edge they take in its tail.", "The rest of the states lies in shells that aren't named, such as most elements' outer s, or in no orbital, as between the atoms. Most metals' empty p shells aren't projected on, so their neighbours' counts and shares take in part of that weight.", "These states are calculated without spin–orbit coupling, which would split Po 6p.", "The remaining notes are on the crystal's structure and ground state.", "A real form can lie above another if it is made at high pressure or temperature. DFT can also misrank two forms, as r²SCAN puts rutile above anatase, and hcp Co above bcc.", "Nearly all the compounds of Po from which the hull is built are copies of like elements' compounds, so a missing competing phase is likelier than usual.", "A non-collinear magnetic order, of which none was calculated, may be lower.", "r²SCAN can give a metal moments that are too large, or that the real one lacks, and can choose the wrong order."], "caution": "The crystal's structure or ground state is in some doubt; see the notes after the results.", "values": {"filled_shells": {"Ti 3d": {"electrons_per_atom": 2.9, "centre_eV": -1.22, "lower_mark_eV": -3.9, "upper_mark_eV": -0.1}, "Po 6p": {"electrons_per_atom": 4.6, "centre_eV": -3.57, "lower_mark_eV": -5.2, "upper_mark_eV": -2.2}}, "states_at_the_fermi_level_per_eV_per_atom": 0.69, "mean_states_per_eV_per_atom_in_ranges_from_the_fermi_level": {"−1.5 to 0 eV": 0.69, "−0.3 to 0 eV": 1.55, "0 to 0.3 eV": 0.3, "0 to 1.5 eV": 0.67}, "shares_at_the_fermi_level_percent": {"Ti 3d": 89, "Po 6p": 8, "the rest": 3}, "states_at_the_fermi_level_per_eV_per_atom_of_its_element": {"Ti 3d": 1.23, "Po 6p": 0.11}}, "structure": {"cell": {"a": 4.161, "c": 6.986}, "sites": [["Ti", "2a", 0, 0, 0], ["Po", "2c", "1/3", "2/3", 0.25]], "relaxed_in": "r²SCAN", "starting_structure": "a measured one from the Crystallography Open Database"}, "ground_state": {"method": "r²SCAN", "program": "our DFT code", "energy_above_hull_meV_per_atom": 142, "magnetic_order": "antiferromagnetic"}, "notes_on_the_results": {"notes": ["Within 1.5 eV of the Fermi level the density of states, per eV and atom and averaged over about 0.1 eV, is highest (1.78) at −0.20 eV. It stays above half of that from −0.62 to −0.03 eV. Within 1.5 eV of the Fermi level it is lowest (0.040) at −1.10 eV.", "The remaining notes are on the crystal's structure and ground state.", "Its volume ends 16% larger and its cell's c ends 6% longer than in the measured structure from which it began, which is beyond the usual error.", "One compound that might be among its lowest competing phases, Ti₁₃Po₂₄ (structure by analogy, space group P-1, with 37 atoms in its primitive cell), went uncalculated, so the energy above the hull may be too low.", "Another structure of this formula, one built by analogy with a form of TiTe, in space group P4/nmm, lies 102 meV per atom below the crystal.", "In its magnetic order, a distortion strains the crystal by up to 1.8% and shifts atoms by up to 0.02 Å, which is averaged out in the structure that is given.", "Spin–orbit coupling takes the ground state's density of states at the Fermi level from 0.69 to 0.49 per eV per atom. So large a change may come from a sharp peak, and is then unreliable."]}, "run_times": {"this_property": ["Our DFT code, r²SCAN single point with density of states (8 atoms, 225 k-points, 1,440-point k-mesh for the density of states, spin-polarised): 37 s on 16 vCPUs (AMD EPYC)."]}}